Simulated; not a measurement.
{"formula": "Ta5Ge3", "space_group": "I4/mcm", "property": "relaxed structure and ground state", "method": {"name": "PBE", "program": "dft", "in_general": "The crystal is relaxed with density functional theory in a plane-wave PAW code, using PBE, a GGA functional, with spin. DFT starts from a learned potential's guess (PET-MAD or PET-OMat) where that lies near the starting structure, and from the starting structure too where the guess goes far. A few collinear magnetic orders are tried wherever a moment survives, and the relaxation keeps the starting symmetry unless such an order lowers it. All this is at 0 K, for perfectly ordered crystals, without zero-point energy, spin–orbit coupling, a Hubbard U or long-range dispersion forces."}, "values": {"volume_Å3_per_atom": 16.8, "density_g_per_cm3": 13.87, "formation_energy_eV_per_atom": -0.363, "band_gap_eV": 0.0, "magnetic_order": "none"}, "structure": {"cell": {"a": 6.665, "c": 12.102}, "sites": [["Ta", "4c", 0, 0, 0], ["Ta", "16l", 0.1603, 0.6603, 0.1544], ["Ge", "4a", 0, 0, 0.25], ["Ge", "8h", 0.3633, 0.8633, 0]], "relaxed_in": "PBE", "starting_structure": "a calculated one from the Materials Project", "before_relaxation": {"space_group": "I4/mcm", "cell": {"a": 6.635, "c": 12.017}, "sites": [["Ta", "4c", 0, 0, 0], ["Ta", "16l", 0.1608, 0.6608, 0.1538], ["Ge", "4a", 0, 0, 0.25], ["Ge", "8h", 0.3641, 0.8641, 0]]}}, "notes_on_the_results": {"notes": ["Relaxed Ta₅Ge₃: space group I4/mcm, 16 atoms in the primitive cell, 16.80 Å³ per atom, 13.87 g/cm³", "Neighbours: Ta1 has 6 Ge (4 at 2.59 and 2 at 3.03 Å) and 8 Ta at 3.12 Å. Ta2 has 5 Ge (1 at 2.67, 2 at 2.73 and 2 at 2.76 Å) and 10 Ta (6 at 2.87 to 3.15 and 4 at 3.54 Å). Ge1 has 10 Ta (8 at 2.76 and 2 at 3.03 Å). Ge2 has 1 Ge at 2.58 Å and 8 Ta (2 at 2.59, 2 at 2.67 and 4 at 2.73 Å).", "Formation energy: −0.363 eV per atom, from bcc Ta (space group Im-3m) and Ge (space group Fd-3m).", "Magnetism: no moments. No lower state came from starting with parallel spins.", "Band gap (PBE): none, so it is a metal. The density of states at the Fermi level, averaged over about 0.1 eV, is 0.42 per eV per atom."]}, "run_times": {"this_calculation": ["PBE single point, 5 runs (16 atoms): from 10 s (147 k-points, spin-polarised, light settings) to 32 s (392 k-points) on 4 vCPUs, summing to 96 s.", "PBE relaxation (16 atoms, 144 k-points, 6 steps): 36 s on 4 vCPUs (AMD EPYC).", "PBE single point with band energies (16 atoms, 200 k-points, bands at 90 k-points): 8 s on 16 vCPUs (AMD EPYC).", "Together these used 11 vCPU-minutes."]}}